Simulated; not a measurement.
{"formula": "Tl2AgBrCl2", "space_group": "Cmcm", "property": "electric field gradients and quadrupole couplings", "method": {"name": "r²SCAN+rVV10", "program": "dft", "known_error": "In our tests on 74 crystals, 83 quadrupole couplings of various elements lay typically 10% from the measured ones, and within 25% four times in five, though small ones can be far off."}, "notes": ["The gradients are for atoms at rest. Vzz is the tensor's principal value of largest size. A coupling is the size of eQVzz/h, for the isotope's tabulated quadrupole moment Q (Stone, IAEA, INDC(NDS)-0833, 2021).", "Spin–orbit coupling is left out, which can move the gradients at and beside Tl. In our tests it moved some heavy elements' by next to nothing, and Bi's in Bi₂Se₃ by over half.", "We haven't compared a gradient at Tl with measurement, so the known error doesn't cover it.", "The remaining notes are on the crystal's structure and ground state.", "r²SCAN+rVV10 puts Cu's and Ag's filled d levels too high, so such a compound's gap is typically 1 to 2 eV too narrow, and can close.", "With spin–orbit coupling a gap in r²SCAN+rVV10 is usually too narrow, so it needn't be nearer the real one than the gap without."], "structure": {"cell": {"a": 12.001, "b": 10.416, "c": 6.028}, "sites": [["Tl", "8g", 0.1545, 0.1291, 0.25], ["Ag", "4c", 0, 0.6326, 0.25], ["Br", "4c", 0, 0.3788, 0.25], ["Cl", "8g", 0.1596, 0.8032, 0.25]], "relaxed_in": "r²SCAN+rVV10", "starting_structure": "a calculated one from the Alexandria database"}, "values": {"sites": {"Tl": {"Vzz_1e21_V_per_m2": -9.26, "asymmetry": 0.69}, "Ag": {"Vzz_1e21_V_per_m2": -5.5, "asymmetry": 0.31}, "Br": {"Vzz_1e21_V_per_m2": 14.0, "asymmetry": 0.78, "isotope": "79Br", "quadrupole_coupling_size_MHz": 105, "highest_NQR_line_MHz": 57.5}, "Cl": {"Vzz_1e21_V_per_m2": 2.05, "asymmetry": 0.44, "Vzz_axis": "towards a neighbouring Ag", "isotope": "35Cl", "quadrupole_coupling_size_MHz": 4.05, "highest_NQR_line_MHz": 2.09}}}, "ground_state": {"method": "r²SCAN+rVV10", "program": "dft", "energy_above_hull_meV_per_atom": 98, "magnetic_order": "none"}, "notes_on_the_results": {"notes": ["By Löwdin's projections, Cl's p orbital along the axis of Vzz holds 1.84 electrons, and the two across it 1.81 each on average. These counts move charge from anions to cations, so they compare only between sites with like neighbours, and to about 0.03 electron. In our tests an imbalance of under 0.2 electron followed the gradient poorly.", "The remaining notes are on the crystal's structure and ground state.", "The crystal's relaxation began in space group Cmc2_1 with 12 atoms in the primitive cell, and ended within 0.03 Å of the higher symmetry of space group Cmcm."]}, "run_times": {"this_property": ["r²SCAN+rVV10 single point with electric field gradients (12 atoms, 90 k-points): 37 s on 4 vCPUs (Intel Xeon).", "r²SCAN+rVV10 single point (12 atoms, 90 k-points): 37 s on 4 vCPUs (Intel Xeon).", "Together these used 4.9 vCPU-minutes."]}}